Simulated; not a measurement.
{"film": "amorphous In–Ga–Zn oxide (In:Ga:Zn = 1:2:1)", "defect": "one added H", "method": "Plane-wave PAW DFT in VASP 6.6.1, with the potentials In_d, Ga_d_GW, Zn, O and H, at 450 eV, in a periodic amorphous cell of about 72 metal atoms, made self-consistent at the one k-point (¼, ¼, ¼). Each run begins with a rough one in PBEsol, which in a charged cell gives a BRMIX warning, as it starts from neutral atoms. Every run is a single point at a structure that r²SCAN relaxed in our DFT code, in a cell that a learned potential had quenched. A defect's structure is a minimum from a search about one site. It needn't be the lowest there, nor its charge the stable one. The cell has one defect for about 100 O, and a uniform background cancels any charge. Its O are matched to the perfect film's by the least movement, which also names any vacant site, and a distance from the defect is from the nearest of that site and its H. The O K edge is the absorption of X-rays by one O's 1s electron, in the dipole approximation, as the mean of three polarisations. The cell is made self-consistent, without spin, with a whole 1s electron or half of one taken from that O and from the cell, in the meta-GGA r²SCAN or LAK. With that density held, the empty levels are found at four special k-points. A line's energy is its level, plus the cost in total energy of the whole hole in the same functional, plus one constant for each method, which puts crystalline ZnO's highest peak at 537.6 eV, the median of seven published spectra, which span 1.1 eV. Lines are Gaussians, 1 eV wide at half height, and there are no vibrations or excitations of a second electron. Everything is for 528 to 548 eV. The edge is where the cross-section first reaches 0.25 Mb, the mean energy is weighted by it, and a peak is a maximum that stands out by 3% of the highest. An initial-state shift is the depth of r²SCAN's 1s level with no hole, less the mean in the perfect cell. For that, the levels of the half of the atoms that lie furthest from the defect are aligned with the perfect cell's. The O is the hydroxyl's, or at a vacancy the one within 4 Å whose level the vacancy changes most, up or down. It's compared with the O at the same site of the perfect film. A film's spectrum would be the mean over all its O. The initial-state shifts aren't corrected for the charged defect's periodic images or background. In, Ga and Zn count as bonded to O within 2.65, 2.35 and 2.5 Å, and to H within 2.45, 2.2 and 2.25, and H to O within 1.3.", "film's_making": "The film is modelled by 8 cubic, periodic and stoichiometric cells of 171 atoms, with no surface and no hydrogen of their own. A learned potential cooled each from a melt, at 10 K/ps from 1,900 to 700 K, at no pressure. r²SCAN relaxed the cells to zero pressure, though a cube keeps a shear stress of about 1 GPa, and aged them: it put a vacancy (neutral, and +2) or a proton at each O, or a hydride beside each metal atom, relaxed, undid that and relaxed again, and kept any form that was over 0.04 eV lower with no O–O or metal–metal bond. A wider search can still find lower ones. A sputtered or ALD film isn't made so, and its structure may differ.", "known_errors": "At three sites in r²SCAN with a whole hole, a 3×3×3 mesh in place of the four k-points changed the cross-section by 1% on average, and moved the edge and peaks by at most 0.1 eV, though a faint peak can come or go. No larger cell was tried, and no second code has repeated a spectrum.", "lab_check": "Six measured peaks of crystalline β-Ga₂O₃, In₂O₃ and Mg(OH)₂ were compared with our nearest ones. On the scale that we had fixed beforehand, from the highest peaks of ZnO and MgO, r²SCAN's with a whole hole were 1.0 eV off on average, or 30% of the peaks' spacing, which misses our bar of 15%. That matched different peaks of MgO, so after seeing the spectra we set the scale here on ZnO alone. On it the miss is 0.5 eV (15%) with a whole hole in either functional, which is no fresh test. Half a hole does as well on the oxides, but gives no separate first peak in the hydroxide. The heights weren't checked, and we found no measured spectrum of a film like these or of a defect.", "series": "O K edges: added H atoms in amorphous In–Ga–Zn oxide (In:Ga:Zn = 1:2:1)", "cell": {"name": "cell 6, site 119", "atoms_with_no_defect": "In18 Ga36 Zn18 O99", "side_Å": 13.02, "film's_density_g/cm³": 5.66}, "charge": "+1", "hydrogen_is": "a hydroxyl", "atoms_within_4_Å_of_the_defect_or_described_below,_by_their_numbers_in_this_cell,_xyz_in_Å": "H 171: 0.00 0.00 0.00; O 83: -0.02 -0.38 -0.93; O 119: 0.25 0.58 1.48; Ga 39: 0.09 -2.25 -0.95; Ga 25: 2.03 0.19 1.37; In 14: -1.58 0.64 -1.90; O 130: 2.30 -1.17 0.14; Ga 53: -0.75 -0.69 2.49; O 75: -1.85 2.03 -0.39; O 95: -2.34 -0.78 1.63; In 9: -0.43 2.87 0.93; In 17: 2.81 -0.57 -1.79; O 155: -1.64 -2.75 -1.31; Zn 64: -3.09 1.01 1.33; O 170: 0.33 -2.16 2.76; O 134: 1.56 -2.41 -2.11; O 106: 2.75 1.60 -1.65; O 146: -3.33 -0.20 -1.35; O 87: 2.96 1.77 1.23; O 141: -1.88 2.25 2.29; O 165: 0.53 -3.80 -0.04; O 99: 1.08 3.74 -0.16; O 158: -0.82 1.66 -3.45; Ga 49: 2.69 2.85 -0.22", "O": "atom 83", "is": "a hydroxyl's O", "neighbours_(and_how_many_O_each_metal_has)": "Ga at 1.88 Å (4 O), In at 2.11 Å (4 O); H at 1.005 Å", "from_the_defect_Å": 1.0, "in_the_perfect_film": "Ga at 1.84 Å (4 O), In at 2.02 Å (4 O), In at 2.32 Å (6 O)", "moved_from_there_Å": 0.44, "initial-state_shift_in_r²SCAN_eV": 0.97, "of_which_the_change_from_the_perfect_film_eV": 1.19, "absorption_in_the_perfect_film": {"cross-section_in_Mb_at_every_0.5_eV_from_528_eV": {"r²SCAN, whole hole": "0.00 0.00 0.00 0.00 0.00 0.03 0.09 0.23 0.52 0.95 1.24 0.98 0.58 0.51 0.59 0.66 0.65 0.62 0.65 0.76 0.67 0.50 0.44 0.45 0.47 0.53 0.57 0.54 0.49 0.43 0.42 0.45 0.44 0.42 0.40 0.40 0.41 0.40 0.36 0.33 0.32", "r²SCAN, half a hole": "0.00 0.00 0.00 0.00 0.01 0.03 0.09 0.22 0.49 0.84 1.14 1.14 0.79 0.68 0.72 0.72 0.69 0.68 0.84 0.98 0.83 0.63 0.55 0.52 0.57 0.65 0.66 0.65 0.56 0.50 0.54 0.55 0.51 0.49 0.48 0.49 0.49 0.45 0.39 0.37 0.37", "LAK, whole hole": "0.00 0.00 0.00 0.00 0.01 0.04 0.11 0.26 0.56 1.00 1.20 0.84 0.53 0.52 0.60 0.66 0.64 0.60 0.63 0.71 0.62 0.48 0.43 0.44 0.46 0.52 0.55 0.51 0.48 0.44 0.44 0.46 0.44 0.39 0.38 0.38 0.39 0.39 0.35 0.33 0.32"}, "peaks_in_eV_(and_Mb)": {"r²SCAN, whole hole": "533.0 (1.24), 535.7 (0.66), 537.5 (0.76), 541.0 (0.57), 543.6 (0.45)", "r²SCAN, half a hole": "533.2 (1.20), 535.2 (0.72), 537.5 (0.98), 541.0 (0.66), 543.3 (0.55)", "LAK, whole hole": "532.9 (1.21), 535.6 (0.66), 537.5 (0.71), 540.9 (0.55)"}, "edge_eV": {"r²SCAN, whole hole": 531.56, "r²SCAN, half a hole": 531.57, "LAK, whole hole": 531.48}, "mean_energy_eV": {"r²SCAN, whole hole": 538.52, "r²SCAN, half a hole": 538.7, "LAK, whole hole": 538.48}}, "absorption_with_the_defect": {"cross-section_in_Mb_at_every_0.5_eV_from_528_eV": {"r²SCAN, whole hole": "0.00 0.00 0.00 0.00 0.00 0.00 0.00 0.00 0.00 0.02 0.07 0.22 0.56 0.95 0.95 0.61 0.47 0.53 0.60 0.72 0.88 1.09 1.39 1.44 1.28 1.03 0.79 0.67 0.61 0.58 0.49 0.40 0.37 0.39 0.41 0.38 0.35 0.35 0.36 0.37 0.34", "r²SCAN, half a hole": "0.00 0.00 0.00 0.00 0.00 0.00 0.00 0.00 0.01 0.03 0.09 0.23 0.43 0.70 0.92 0.75 0.57 0.56 0.54 0.55 0.63 0.78 0.90 0.94 0.99 1.16 1.40 1.38 1.19 1.03 0.85 0.66 0.56 0.53 0.50 0.45 0.44 0.45 0.47 0.44 0.40", "LAK, whole hole": "0.00 0.00 0.00 0.00 0.00 0.00 0.00 0.00 0.00 0.02 0.06 0.20 0.52 0.94 0.96 0.62 0.49 0.54 0.60 0.71 0.86 1.06 1.36 1.41 1.24 1.00 0.78 0.65 0.60 0.56 0.48 0.40 0.38 0.40 0.41 0.39 0.35 0.34 0.34 0.35 0.34"}, "peaks_in_eV_(and_Mb)": {"r²SCAN, whole hole": "534.7 (1.02), 539.3 (1.46)", "r²SCAN, half a hole": "535.0 (0.92), 541.2 (1.44)", "LAK, whole hole": "534.7 (1.02), 539.3 (1.44)"}, "edge_eV": {"r²SCAN, whole hole": 533.56, "r²SCAN, half a hole": 533.55, "LAK, whole hole": 533.61}, "mean_energy_eV": {"r²SCAN, whole hole": 539.77, "r²SCAN, half a hole": 540.44, "LAK, whole hole": 539.77}}, "change_from_the_perfect_film_eV": {"edge": {"r²SCAN, whole hole": 2.0, "r²SCAN, half a hole": 1.98, "LAK, whole hole": 2.13}, "mean energy": {"r²SCAN, whole hole": 1.25, "r²SCAN, half a hole": 1.73, "LAK, whole hole": 1.28}}, "run_times": ["r²SCAN ground state, with core levels and field gradients, in VASP, 2 runs (171 to 172 atoms): 939 to 1,251 s each on 16 vCPUs (AMD EPYC).", "r²SCAN single point with a core hole, and its absorption at that density, in VASP, 2 runs (171 to 172 atoms): 2,000 to 2,373 s each on 16 vCPUs (Intel Xeon).", "r²SCAN single point with half a core hole, and its absorption at that density, in VASP, 2 runs (171 to 172 atoms): 2,300 to 2,990 s each on 16 vCPUs (AMD EPYC).", "LAK single point with a core hole, and its absorption at that density, in VASP, 2 runs (171 to 172 atoms): 2,661 to 2,903 s each on 16 vCPUs (AMD EPYC, Intel Xeon).", "LAK ground state, with core levels and field gradients, in VASP, 2 runs (171 to 172 atoms): 778 to 949 s each on 16 vCPUs (Intel Xeon)."]}